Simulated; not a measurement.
{"formula": "RbAgGa2Br8", "space_group": "P-3", "property": "effective masses", "method": {"name": "r²SCAN+rVV10 without spin–orbit coupling or phonons, as the bare bands' conductivity masses, averaged over each edge's carriers at 300 K", "program": "The DFT code and BoltzTraP2 26.3.1", "known_error": "We have no test on bands as narrow as its holes', whose masses depend strongly on the functional, and whose real carriers often hop as small polarons, while in our tests the electrons' masses of 12 semiconductors were 8% off HSE06's."}, "notes": ["A carrier's mass is the harmonic mean over directions.", "The distance to the next band is the least at one k-point, among the states within 0.1 eV of the edge.", "The remaining notes are on the crystal's structure and ground state.", "r²SCAN+rVV10 puts Cu's and Ag's filled d levels too high, so such a compound's gap is typically 1 to 2 eV too narrow, and can close."], "values": {"electron_mass_mₑ": 0.38, "electron_masses_by_direction_mₑ": {"in the ab plane": 0.37, "along c": 0.38}, "electron_density_of_states_mass_mₑ": 0.36, "effective_density_of_conduction_states_at_300_K_per_cm3": 5.5e+18, "conduction_bottom_at": "Γ", "distance_to_the_next_conduction_band_eV": 0.83, "hole_mass_mₑ": 3.9, "hole_masses_by_direction_mₑ": {"in the ab plane": 3.9, "along c": 4.0}, "hole_density_of_states_mass_mₑ": 7.7, "effective_density_of_valence_states_at_300_K_per_cm3": 5.3e+20, "valence_top_at": "M", "distance_to_the_next_valence_band_eV": 0.0}, "structure": {"cell": {"a": 6.679, "c": 9.625}, "sites": [["Rb", "1a", 0, 0, 0], ["Ag", "1b", 0, 0, 0.5], ["Ga", "2d", "1/3", "2/3", 0.2479], ["Br", "2d", "1/3", "2/3", 0.0054], ["Br", "6g", -0.0048, 0.3364, 0.3219]], "relaxed_in": "r²SCAN+rVV10", "starting_structure": "a calculated one from the Alexandria database"}, "ground_state": {"method": "r²SCAN+rVV10", "program": "dft", "energy_above_hull_meV_per_atom": 0, "magnetic_order": "none"}, "run_times": {"this_property": ["r²SCAN+rVV10 single point with band energies, 5 runs (12 atoms, 24 k-points): from 11 s (bands at 30 k-points) to 24 s (bands at 320 k-points) on 16 vCPUs, summing to 82 s.", "r²SCAN+rVV10 single point with band energies (12 atoms, 24 k-points, bands at 8 k-points): 6 s on 4 vCPUs (AMD EPYC).", "BoltzTraP2, band interpolation and Boltzmann transport (12 atoms, 3 bands, 466 irreducible k-points): 16 s on 4 vCPUs (AMD EPYC).", "Together these used 23 vCPU-minutes."]}}